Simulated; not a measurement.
{"material": "amorphous Nd₀.₇Ta₀.₃O₁.₈ on GaN", "family": "amorphous insulators on GaN and silicon carbide", "design": {"channel": "GaN", "host": "Nd", "guest": "Ta", "share": 0.3, "nitrogen": 0}, "what": "one cell of amorphous Nd₀.₇Ta₀.₃O₁.₈", "formula": "Nd24Ta10O61", "method": "Quenched from the melt with the learned potential PET-MAD, which also gave the vibrations, and relaxed with its cell in r²SCAN (our DFT code). The gap with vibrations is from one snapshot, so its difference from the gap at rest is noisy. A gap is at Γ. It passes over one filled level for every 20 anions, and up to as many empty ones that are spread over fewer than ten atoms. The optical permittivity is from r²SCAN in VASP.", "check_against_measurements": {"summary": "Barriers for holes were compared with 18 photoemission values from three groups, mostly of simple oxides on GaN. A change of insulator within one group's values was 0.63 eV off, against 1.03 eV for predicting no change, but among the metal oxides alone it was hardly better than predicting no change. Barriers for electrons failed the same check (1.6 eV off, no better than no change), and oxynitrides, the interface's own dipole and the other properties are unchecked.", "properties": {"barrier for holes": {"bar": "missed, with an error in a change of 0.63 eV, where 0.5 was allowed and predicting no change gives 1.03", "least_change_taken_as_resolved": "0.65 eV"}}, "failed": {"barrier for electrons": "an error in a change of 1.63 eV, against a bar of 0.50 and 1.60 for predicting no change"}}, "caveats": ["The learned potential treated Nd as La. DFT has Nd with its 4f shell in the core, so the edges leave out any 4f levels.", "The hybrid's gaps of these glasses can miss those of real films by about 2 eV either way. Silica's is 9.9 eV against a measured 8.9 (Afanas'ev and Stesmans, 2000), and MgO's barriers on GaN are 2.3 eV for holes and 0.1 for electrons, against a measured 1.2 and 2.8 (Supardan and colleagues, 2019)."], "caution": "Some of these results are doubtful; see the notes after them.", "quench_ps": 14.4, "partly_crystallised": false, "density_g_cm3": 7.298, "optical_permittivity_zz": 4.182, "gap_ev": {"r2scan": 4.096, "hse06": 5.138, "dielectric_dependent_pbe0": 5.802, "dielectric_dependent_pbe0_with_vibrations": 5.514}, "cations": {"Nd": {"anions_around": 7.292, "median_bond_angstrom": 2.448}, "Ta": {"anions_around": 5.7, "median_bond_angstrom": 1.955}}, "largest_force_left_ev_angstrom": 0.037, "structure_from_learned_potential": {"lattice_angstrom": [[11.466, 0.0, 0.0], [0.0, 11.466, 0.0], [0.0, 0.0, 11.466]], "sites_fractional": [["O", 0.5835, 0.0508, 0.2849], ["Nd", 0.8248, 0.7136, 0.1049], ["O", 0.1025, 0.1238, 0.8286], ["O", 0.7311, 0.5406, 0.7685], ["Ta", 0.7578, 0.0935, 0.9618], ["O", 0.3636, 0.9247, 0.2708], ["O", 0.1851, 0.6289, 0.496], ["O", 0.7265, 0.8208, 0.2556], ["Nd", 0.4807, 0.6221, 0.6516], ["O", 0.3038, 0.5343, 0.0403], ["Nd", 0.3457, 0.4272, 0.8804], ["Nd", 0.165, 0.4775, 0.6305], ["Nd", 0.4251, 0.0274, 0.4367], ["O", 0.9902, 0.5952, 0.6579], ["O", 0.2229, 0.8645, 0.1061], ["Nd", 0.5993, 0.3991, 0.4034], ["O", 0.3513, 0.1744, 0.2363], ["Nd", 0.8671, 0.7901, 0.6744], ["Ta", 0.1373, 0.5165, 0.0875], ["O", 0.1566, 0.0554, 0.2992], ["O", 0.7828, 0.0502, 0.1179], ["O", 0.0918, 0.3646, 0.4647], ["O", 0.4447, 0.1355, 0.6906], ["O", 0.2714, 0.8943, 0.8394], ["Nd", 0.55, 0.8846, 0.157], ["O", 0.534, 0.7855, 0.3604], ["Ta", 0.6692, 0.698, 0.373], ["Ta", 0.0842, 0.2674, 0.9149], ["Nd", 0.0688, 0.9194, 0.924], ["O", 0.1434, 0.8193, 0.3306], ["O", 0.6903, 0.5859, 0.2528], ["O", 0.4019, 0.0352, 0.0542], ["O", 0.4308, 0.7143, 0.1437], ["Nd", 0.8324, 0.3831, 0.1464], ["Nd", 0.619, 0.9976, 0.7159], ["O", 0.616, 0.0176, 0.9444], ["Nd", 0.9812, 0.0799, 0.1756], ["O", 0.9809, 0.3264, 0.7943], ["O", 0.9806, 0.8684, 0.1061], ["Nd", 0.7479, 0.9815, 0.3997], ["O", 0.1262, 0.444, 0.9197], ["O", 0.8721, 0.455, 0.3821], ["O", 0.5114, 0.3864, 0.7005], ["O", 0.6309, 0.7707, 0.7525], ["Ta", 0.4073, 0.2892, 0.6228], ["Nd", 0.3217, 0.7336, 0.971], ["O", 0.4496, 0.2395, 0.4664], ["O", 0.8861, 0.0201, 0.8892], ["O", 0.6451, 0.3431, 0.2255], ["O", 0.0366, 0.8268, 0.7621], ["O", 0.2919, 0.6036, 0.7505], ["Ta", 0.0981, 0.771, 0.1799], ["O", 0.2707, 0.2985, 0.7143], ["Nd", 0.3345, 0.7136, 0.3527], ["Nd", 0.9981, 0.6511, 0.4341], ["O", 0.4376, 0.4608, 0.2923], ["O", 0.0262, 0.8446, 0.5289], ["O", 0.9083, 0.2367, 0.292], ["O", 0.5119, 0.5887, 0.8793], ["O", 0.145, 0.3862, 0.1818], ["O", 0.8348, 0.7136, 0.8877], ["O", 0.9759, 0.2487, 0.0329], ["O", 0.9664, 0.5208, 0.0676], ["Nd", 0.6604, 0.3626, 0.8529], ["Nd", 0.2065, 0.7958, 0.6461], ["O", 0.1583, 0.0722, 0.0604], ["Nd", 0.3158, 0.0913, 0.8605], ["Nd", 0.5296, 0.5341, 0.1142], ["Nd", 0.2782, 0.3468, 0.3347], ["O", 0.6013, 0.5846, 0.4807], ["Nd", 0.9191, 0.1377, 0.6944], ["O", 0.0273, 0.1147, 0.5152], ["O", 0.1178, 0.6889, 0.0151], ["O", 0.1801, 0.6193, 0.2214], ["Ta", 0.937, 0.3161, 0.4311], ["O", 0.6365, 0.7401, 0.0198], ["O", 0.7276, 0.2519, 0.0139], ["Ta", 0.668, 0.6616, 0.8729], ["O", 0.7238, 0.5155, 0.9996], ["O", 0.2493, 0.2588, 0.9515], ["O", 0.5024, 0.3508, 0.9892], ["O", 0.2331, 0.9648, 0.52], ["O", 0.3888, 0.7568, 0.5532], ["O", 0.9411, 0.9734, 0.3431], ["Nd", 0.5407, 0.1949, 0.1348], ["O", 0.3438, 0.4245, 0.5338], ["O", 0.8033, 0.9788, 0.6305], ["Nd", 0.9391, 0.5368, 0.8458], ["O", 0.7903, 0.7507, 0.473], ["O", 0.8345, 0.2695, 0.5469], ["Ta", 0.2788, 0.033, 0.1712], ["O", 0.729, 0.1687, 0.7948], ["O", 0.9621, 0.6881, 0.2442], ["Ta", 0.0829, 0.9797, 0.441], ["O", 0.5886, 0.9826, 0.5273]]}, "structure_after_r2scan": {"lattice_angstrom": [[11.514, -0.231, 0.025], [-0.231, 10.801, 0.079], [0.025, 0.079, 11.435]], "sites_fractional": [["O", 0.6049, 0.0685, 0.2731], ["Nd", 0.8192, 0.8361, 0.1451], ["O", 0.1162, 0.0958, 0.7933], ["O", 0.7689, 0.5755, 0.7996], ["Ta", 0.791, 0.1288, 0.9437], ["O", 0.3591, 0.9266, 0.2971], ["O", 0.205, 0.6364, 0.4923], ["O", 0.7061, 0.8414, 0.3105], ["Nd", 0.4895, 0.6689, 0.6841], ["O", 0.2983, 0.5165, 0.0427], ["Nd", 0.3548, 0.43, 0.8697], ["Nd", 0.1745, 0.4587, 0.6144], ["Nd", 0.4273, 0.9783, 0.4857], ["O", 0.012, 0.5841, 0.6365], ["O", 0.2337, 0.8318, 0.1382], ["Nd", 0.5443, 0.402, 0.4052], ["O", 0.3617, 0.1835, 0.2111], ["Nd", 0.8512, 0.7841, 0.6661], ["Ta", 0.1276, 0.478, 0.0773], ["O", 0.1602, 0.0704, 0.29], ["O", 0.8274, 0.0446, 0.0863], ["O", 0.086, 0.3766, 0.4386], ["O", 0.4451, 0.1066, 0.7106], ["O", 0.2433, 0.8759, 0.852], ["Nd", 0.5352, 0.8786, 0.1994], ["O", 0.499, 0.77, 0.389], ["Ta", 0.6516, 0.6968, 0.4067], ["Ta", 0.1068, 0.2571, 0.8622], ["Nd", 0.0446, 0.9209, 0.9078], ["O", 0.1113, 0.8023, 0.3275], ["O", 0.6566, 0.5856, 0.2862], ["O", 0.4148, 0.0034, 0.061], ["O", 0.4274, 0.7051, 0.1474], ["Nd", 0.8035, 0.4473, 0.1746], ["Nd", 0.6427, 0.009, 0.7222], ["O", 0.6349, 0.0725, 0.938], ["Nd", 0.0088, 0.1182, 0.1579], ["O", 0.0341, 0.3268, 0.7274], ["O", 0.0094, 0.8895, 0.1051], ["Nd", 0.7496, 0.0349, 0.4093], ["O", 0.1317, 0.4432, 0.9012], ["O", 0.8688, 0.4624, 0.38], ["O", 0.5099, 0.3847, 0.713], ["O", 0.6577, 0.7966, 0.7739], ["Ta", 0.4192, 0.2659, 0.6345], ["Nd", 0.3165, 0.7299, 0.9811], ["O", 0.5068, 0.2064, 0.5034], ["O", 0.8678, 0.01, 0.8417], ["O", 0.6128, 0.3582, 0.223], ["O", 0.0225, 0.7768, 0.7735], ["O", 0.2998, 0.5951, 0.7386], ["Ta", 0.0805, 0.748, 0.1682], ["O", 0.2771, 0.2926, 0.7218], ["Nd", 0.3115, 0.695, 0.3237], ["Nd", 0.9956, 0.6396, 0.4352], ["O", 0.3936, 0.4768, 0.2964], ["O", 0.0089, 0.8438, 0.5307], ["O", 0.893, 0.2499, 0.2677], ["O", 0.5151, 0.6184, 0.8906], ["O", 0.1281, 0.3273, 0.1591], ["O", 0.849, 0.746, 0.9468], ["O", 0.9799, 0.2045, 0.9579], ["O", 0.965, 0.4792, 0.0507], ["Nd", 0.669, 0.3908, 0.8591], ["Nd", 0.1932, 0.7861, 0.6476], ["O", 0.1796, 0.0494, 0.05], ["Nd", 0.3236, 0.0658, 0.8778], ["Nd", 0.506, 0.5177, 0.1192], ["Nd", 0.2535, 0.3206, 0.3204], ["O", 0.5748, 0.5803, 0.519], ["Nd", 0.9269, 0.1418, 0.6735], ["O", 0.0188, 0.1262, 0.483], ["O", 0.1104, 0.6732, 0.0095], ["O", 0.1478, 0.5792, 0.2205], ["Ta", 0.9307, 0.3098, 0.4141], ["O", 0.6437, 0.7964, 0.0418], ["O", 0.7526, 0.2832, 0.0208], ["Ta", 0.6901, 0.693, 0.9181], ["O", 0.6951, 0.5438, 0.0234], ["O", 0.2526, 0.2501, 0.9398], ["O", 0.506, 0.3509, 0.9784], ["O", 0.2149, 0.9613, 0.5098], ["O", 0.3946, 0.8327, 0.6335], ["O", 0.9319, 0.9748, 0.3171], ["Nd", 0.5591, 0.1885, 0.1138], ["O", 0.3411, 0.3575, 0.5088], ["O", 0.8127, 0.9815, 0.6124], ["Nd", 0.9733, 0.581, 0.8488], ["O", 0.7954, 0.7021, 0.4901], ["O", 0.8187, 0.2378, 0.5149], ["Ta", 0.2861, 0.0252, 0.1763], ["O", 0.7629, 0.2148, 0.7839], ["O", 0.9292, 0.6767, 0.2183], ["Ta", 0.0698, 0.9715, 0.4245], ["O", 0.6099, 0.9487, 0.5351]]}, "notes_on_the_results": {"known_limit": "Against 12 measured cases on GaN and SiC, ten of this method's conduction edges were within about 0.8 eV, as often high as low. MgO's was about 3 eV too low, and that of an oxide of Al and Ti 1.5 eV too high. So a change in the barrier for electrons between insulators was no better than predicting none. Where our DFT code holds a lanthanide's 4f shell in the core, it uses pslibrary's PAW files with an added f projector. That projector was set by agreement with VASP, so a repeat in VASP isn't wholly independent. "}, "run_times": ["r²SCAN and HSE06 on the channel's crystal in our DFT code (4 atoms): 11 s on 16 vCPUs (Intel Xeon).", "melt, quench and vibrations of the glass with PET-MAD, 6 runs (95 atoms): 1,737 to 1,846 s each on 4 vCPUs (AMD EPYC).", "r²SCAN relaxation of the glass in our DFT code, 6 runs (95 atoms): 216 to 646 s each on 16 vCPUs (AMD EPYC, Intel Xeon).", "levels of the glass in our DFT code, once with HSE06 and twice with dielectric-dependent PBE0, 6 runs (95 atoms): 263 to 421 s each on 16 vCPUs (AMD EPYC, Intel Xeon).", "melt and quench of the insulator on the channel with PET-MAD, 10 runs (278 atoms): 672 to 1,370 s each on 16 vCPUs (AMD EPYC, Intel Xeon).", "r²SCAN relaxation of the stack in our DFT code, 10 runs (368 atoms): 558 to 1,104 s each on 16 vCPUs (AMD EPYC, Intel Xeon)."]}